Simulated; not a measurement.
{"step": "CH* → C* + H*", "face": "CoAl(110)", "about": "Part of a network of reactions for the thermal atomic layer deposition of CoAl on itself. The slab was cut from the crystal at rev-vdW-DF2's lattice (a = 2.839 Å), and is 6.2 Å thick, with its lowest 50% of atoms held and Al and Co outermost. It's the face that NiAl and RhAl have lowest in rev-vdW-DF2, and its surface energy is 5% above that of CoAl's own lowest, (210), at the middle of the film's range of chemical potentials. In rev-vdW-DF2's tests of this slab with Cl, CO and an adatom, a finer k-mesh than the energies' moved an energy of adsorption by up to 0.02 eV (0.8%), a wider cell (where the site was the same) by 0.006 eV (0.3%), and more held layers by 0.04 eV (1.9%), where the percentages are of those energies' mean size. The clean slab has no moment in rev-vdW-DF2, but r²SCAN+rVV10 has a magnetic state that is 41 meV an atom lower, which isn't used.", "method": "Plane-wave PAW DFT in our DFT code. rev-vdW-DF2 made the structures and vibrations, from starts that learned potentials proposed, and r²SCAN+rVV10, optB88-vdW and RPBE are single points on those structures. optB88-vdW is close kin to rev-vdW-DF2, so their agreement shows little, and RPBE has no dispersion, so it binds large fragments too weakly. A star marks what is adsorbed. Each fragment is alone in its cell on a clean face, where a film that grows is crowded and rough. Energies are electronic, with no zero-point energy unless they say so. The slab is Al32Co32, with its lowest 32 atoms held, in a cell of 0.91 nm² by 22.5 Å, with a dipole correction. Its k-mesh is 2×2 shifted for structures and 3×3 shifted for energies, which are extrapolated from a Gaussian smearing of 0.2 eV. Each energy had a search for lower electronic states. rev-vdW-DF2's also tested for a magnet, and the other methods have spin only where it found one. Wavenumbers are with the slab held still, so by the reduced mass the stretch of a bond to one of its atoms is too low, by up to about half where that atom is much the lighter. Reactants and products are each at their lowest found, and apart, from runs that aren't among those timed here. Atoms count as bonded within 1.22 times the sum of their covalent radii plus 0.1 Å, and hollows of different stacking aren't told apart.", "search": "The learned potential PET-MAD began 18 scans and 40 guesses with the bonds half made, and refined the lowest, which it also tried at 24 other places. Another learned potential climbed from 32 copies of the lowest tops. DFT tried 2 of the lowest paths, and a lower one may exist. Moves between sites and conformers are taken to be faster than the step. One calculator jumped between all these structures, which is the likely cause of any warning on its trajectory's energy.", "known_errors": ["Against 15 barriers of small molecules on Ru, Rh, Ir and NiAl, derived from measurements (three are those of functionals that match molecular beams, one of them RPBE), the mean absolute error was 0.41 eV (46% of the mean size) in rev-vdW-DF2, 0.50 (55%) in r²SCAN+rVV10, 0.35 (39%) in optB88-vdW and 0.16 (18%) in RPBE. On average rev-vdW-DF2 put the 7 from the gas 0.56 eV (77%) too low, the 5 splittings on the surface 0.29 eV (31%) too low and the 3 recombinations 0.28 eV (22%) too high. In rev-vdW-DF2, 29 differences between them of over 0.2 eV (0.87 on average) were 58% off, and 86% had the right sign. So rev-vdW-DF2 missed our pass mark (0.2 eV and 25%, with differences under 50% off and 85% right in sign). RPBE met it. Trends between faces are barely tested. No measured case had a halogen, a precursor or a large ligand, or was on Mo or a silicide.", "A random 162 steps were searched again on PET-MAD alone, about three times as hard and from another seed. In rev-vdW-DF2 its top was over 0.1 eV lower (about 14% of a typical barrier) in 24, and that much higher in 11. Only 10 of the lower ones were converged saddles that lead to the products, and those were at most 0.5 eV lower.", "As a test of the program alone, VASP made r²SCAN+rVV10 single points on the same structures for 1099 steps of smaller fragments without spin. Its barriers differed from our DFT code's by a mean 0.004 eV (0.6% of their mean size), and by at most 0.03."], "outcome": "The top is a saddle that was converged on DFT's forces, with a negative curvature along its mode. DFT relaxations from its two sides gave the structures before and after it. Those could stop at 0.05 eV/Å, so either may be a shelf and no true minimum.", "top_above_the_reactants_eV": {"rev-vdW-DF2": 0.9, "r²SCAN+rVV10": 0.85, "optB88-vdW": 0.95, "RPBE": 1.14, "range": "0.29 eV, 30% of their mean size (0.10 eV without RPBE)"}, "reaction_energy_eV": {"rev-vdW-DF2": -0.14, "r²SCAN+rVV10": -0.25, "optB88-vdW": -0.1, "RPBE": 0.11, "range": "0.36 eV, 240% of their mean size (0.15 eV without RPBE)", "signs": "differ, but only by RPBE's"}, "rates": {"about": "By transition-state theory, at kT/h over the highest in free energy of the top and the two sides, with no tunnelling, diffusion or count of equivalent paths. Where two fragments meet, a constant is per site, and is to be multiplied by both coverages. The adsorbate's atoms vibrate harmonically on a rigid slab, with imaginary modes and those under 50 cm⁻¹ raised to that, which understates the entropy of what is loosely bound.", "°C": [200, 300, 400], "forward": {"rev-vdW-DF2_zero_point_change_to_the_top_eV": -0.11, "rev-vdW-DF2_prefactor_over_the_top_at_300_°C_per_s": "7.1e+12", "log10_rate_constant_per_s": {"rev-vdW-DF2": [4.3, 5.9, 6.9], "r²SCAN+rVV10": [4.9, 6.3, 7.3], "optB88-vdW": [3.8, 5.4, 6.6], "RPBE": [1.8, 3.8, 5.2], "range": [3.1, 2.5, 2.1], "range_without_RPBE": [1.1, 0.9, 0.7]}}, "backward": {"rev-vdW-DF2_zero_point_change_to_the_top_eV": -0.02, "rev-vdW-DF2_prefactor_over_the_top_at_300_°C_per_s": "8.9e+12", "log10_rate_constant_per_s": {"rev-vdW-DF2": [2.1, 4.0, 5.4], "r²SCAN+rVV10": [1.4, 3.5, 4.9], "optB88-vdW": [2.0, 3.9, 5.3], "RPBE": [2.2, 4.1, 5.5], "range": [0.8, 0.6, 0.6], "range_without_RPBE": [0.7, 0.5, 0.5]}}}, "in_rev-vdW-DF2": {"apart": {"CH*": "C to 2 Al and 2 Co", "C*": "C to 3 Al and 2 Co", "H*": "H to 2 Co"}, "along_the_path": {"before": {"eV_against_the_top_on_the_structures_mesh": -0.9, "parting_C1–H2_Å": 1.1, "bonded": "C to 2 Al and 2 Co"}, "top": {"eV_against_the_top_on_the_structures_mesh": 0.0, "parting_C1–H2_Å": 1.53, "bonded": "C to 3 Al and 2 Co; H to 1 Co"}, "after": {"eV_against_the_top_on_the_structures_mesh": -1.1, "parting_C1–H2_Å": 3.1, "bonded": "C to 3 Al and 2 Co; H to 2 Co"}}, "at_the_top": {"bonds_to_the_slab_Å": {"C1–Co(s)": [1.74, 1.75], "C1–Al(s)": [2.1, 2.1, 2.45], "H2–Co(s)": [1.55]}, "bader_charge_e": -1.5, "bader_charges_e": {"C1": -1.47, "H2": -0.03}, "work_function_eV": {"clean": 5.0, "with_it": 4.94}, "d_band_centre_of_the_bonded_atoms_when_clean_eV": -0.72, "largest_move_of_a_slab_atom_Å": 0.3, "wavenumbers_cm-1": "841i 393 409 522 855 1756", "structure_Å": "C1 0.00 0.00 0.39; H2 -0.67 -0.95 1.38; Al(s) 0.01 0.01 -2.06; Al(s) -1.66 1.22 -0.05; Al(s) 1.70 -1.16 -0.05; Co(s) 0.98 1.38 -0.06; Co(s) -0.97 -1.37 -0.08"}}, "run_times": ["a search for a fragment's poses with the learned potential PET-MAD (66 atoms): 103 s on 16 vCPUs (AMD EPYC).", "a search for a step's saddles with the learned potential PET-MAD (66 atoms): 816 s on 16 vCPUs (AMD EPYC).", "rev-vdW-DF2 search for a saddle and its ends in our DFT code, with the learned potential PET-MAD choosing the steps (66 atoms): 450 s on 16 vCPUs (AMD EPYC).", "rev-vdW-DF2 relaxation of a slab in our DFT code (64 atoms): 17 s on 16 vCPUs (AMD EPYC).", "rev-vdW-DF2 single point on a slab in our DFT code, with a search for lower electronic states, 3 runs (64 to 66 atoms): 11 to 397 s each on 16 vCPUs (AMD EPYC).", "r²SCAN+rVV10 single point on a slab in our DFT code, with a search for lower electronic states, 2 runs (64 to 66 atoms): 62 to 101 s each on 16 vCPUs (AMD EPYC).", "optB88-vdW single point on a slab in our DFT code, with a search for lower electronic states, 2 runs (64 to 66 atoms): 23 to 28 s each on 16 vCPUs (AMD EPYC).", "RPBE single point on a slab in our DFT code, with a search for lower electronic states, 2 runs (64 to 66 atoms): 15 to 38 s each on 16 vCPUs (AMD EPYC).", "searches for saddles and their ends with a learned potential, and not DFT (66 atoms): 8 s on one shared H100.", "rev-vdW-DF2 force constants of an adsorbate by finite differences in our DFT code (66 atoms): 140 s on 16 vCPUs (AMD EPYC)."]}